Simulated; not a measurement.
{"formula": "Nb2Ni2Pd", "space_group": "P4/mbm", "property": "orbital make-up of the electronic states", "method": {"name": "r²SCAN, with Löwdin's projections of the states", "program": "our DFT code", "known_error": "In our tests on 61 crystals, our DFT code and VASP agreed within 0.05 eV on a centre and 1 point on a share nine times in ten, but another choice of orbitals often changes a share by 10 to 60% of itself, and typically moves a centre by 0.1 eV, or by 0.3 for an early metal's d and 0.7 for a metal's p."}, "notes": ["Our DFT code projects the states on free atoms' orbitals, made orthogonal by Löwdin's method, and our own script averages over energy, so counts and shares are approximate.", "A shell's centre is the mean energy of the middle 80% of its filled states, over all its element's atoms, and its marks are the means around their 10% and 90% points. Its count includes its share of the bonds, so a formally empty shell has one too.", "Energies are from the Fermi level, and states are counted down to −12 eV, or −17 for Nb 4d. A shell may have gaps between its marks, so its centre is a mean and needn't be a level. Weight in a distant band can pull a mark far out, and the centre too.", "Densities of states are of both spins, and are converged to about 5%, except beside narrow peaks and in dips. Those at the Fermi level are averaged over about 0.1 eV, so beside a steep edge they take in its tail.", "The rest of the states lies in shells that aren't named, such as most elements' outer s, or in no orbital, as between the atoms. Most metals' empty p shells aren't projected on, so their neighbours' counts and shares take in part of that weight."], "structure": {"cell": {"a": 6.693, "c": 3.216}, "sites": [["Nb", "4g", 0.1743, 0.6743, 0], ["Ni", "4h", 0.3736, 0.8736, 0.5], ["Pd", "2b", 0, 0, 0.5]], "relaxed_in": "r²SCAN", "starting_structure": "a calculated one from the Alexandria database"}, "values": {"filled_shells": {"Nb 4d": {"electrons_per_atom": 4.3, "centre_eV": -2.83, "lower_mark_eV": -5.1, "upper_mark_eV": -0.5}, "Ni 3d": {"electrons_per_atom": 8.7, "centre_eV": -2.79, "lower_mark_eV": -4.3, "upper_mark_eV": -1.4}, "Pd 4d": {"electrons_per_atom": 9.2, "centre_eV": -3.67, "lower_mark_eV": -5.0, "upper_mark_eV": -1.8}}, "states_at_the_fermi_level_per_eV_per_atom": 0.97, "mean_states_per_eV_per_atom_in_ranges_from_the_fermi_level": {"−1.5 to 0 eV": 0.79, "−0.3 to 0 eV": 0.69, "0 to 0.3 eV": 1.13, "0 to 1.5 eV": 0.84}, "shares_at_the_fermi_level_percent": {"Nb 4d": 56, "Ni 3d": 21, "Pd 4d": 12, "the rest": 11}, "states_at_the_fermi_level_per_eV_per_atom_of_its_element": {"Nb 4d": 1.35, "Ni 3d": 0.5, "Pd 4d": 0.59}}, "ground_state": {"method": "r²SCAN", "program": "our DFT code", "energy_above_hull_meV_per_atom": 67, "magnetic_order": "none"}, "notes_on_the_results": {"notes": ["Within 1.5 eV of the Fermi level the density of states, per eV and atom and averaged over about 0.1 eV, is highest (1.46) at +0.35 eV. It stays above half of that from −0.13 to +0.68 eV. Within 1.5 eV of the Fermi level it is lowest (0.30) at +0.85 eV."]}, "run_times": {"this_property": ["Our DFT code, r²SCAN single point with density of states (10 atoms, 396 k-points, 2,000-point k-mesh for the density of states): 33 s on 16 vCPUs (Intel Xeon)."]}}